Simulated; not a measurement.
{"formula": "TiO2", "space_group": "P4_2/mnm", "property": "the elastic constants, and the bulk, shear and Young's moduli", "method": {"name": "small strains, starting from the crystal as relaxed in LDA", "program": "our DFT code", "run_in": "LDA", "as_run": ["Our DFT code strained the relaxed crystal, in LDA."], "in_general": "The cell is strained slightly along each independent direction, its atoms are relaxed, and the elastic constants are read from the stresses, in the ground state's own method and magnetic order. The moduli are Hill's means for a dense polycrystal at 0 K. They say how a perfect crystal gives at first, and nothing of when it yields or breaks. Our DFT code, VASP or ABINIT gives the forces and stresses, and our own scripts fit the constants to them. Outside our DFT code they also relax the atoms, and they correct VASP's stress for its cutoff."}, "notes": ["Our DFT code strained the relaxed crystal, in LDA."], "caution": "Some of these results are doubtful; see the notes after them.", "structure": {"cell": {"a": 4.548, "c": 2.917}, "sites": [["Ti", "2a", 0, 0, 0], ["O", "4f", 0.304, 0.304, 0]], "relaxed_in": "LDA", "starting_structure": "a measured one from the Crystallography Open Database"}, "values": {"bulk_modulus_in_GPa": 246, "shear_modulus_in_GPa": 115, "Young's_modulus_in_GPa": 298}, "notes_on_the_results": {"notes": ["Elastic constants in GPa (atoms relaxed under strains of about 1%, x along a and y in the plane of a and b): C₁₁ = 296, C₁₂ = 219, C₁₃ = 174, C₃₃ = 528, C₄₄ = 125, C₆₆ = 245.", "A polycrystal, by Hill's mean: bulk modulus 246 GPa, shear modulus 115 GPa, Young's modulus 298 GPa, Poisson's ratio 0.30. The crystal is so anisotropic that the mean is only a rough guide, since Reuss's and Voigt's bounds put the shear modulus between 93.8 and 136 GPa."]}, "run_times": {"this_calculation": ["Our DFT code, LDA relaxation in a fixed cell for the elastic constants, 5 runs (6 atoms, 300 k-points): from 2 s (1 step) to 11 s (4 steps) on 4 vCPUs, summing to 31 s."]}}